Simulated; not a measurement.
{"formula": "Rb2Pu3ZrO12", "space_group": "Cm", "property": "refractive index and optical absorption", "method": {"name": "r²SCAN by independent particles, moved to HSE06's gap, without excitons, local fields, phonons or spin–orbit coupling", "program": "dft", "known_error": "We have no test on magnets, and in our tests on 54 other crystals with direct gaps over 1.2 eV, it missed the refractive index measured below the gap by 3% on average."}, "notes": ["Spin–orbit coupling, which is left out, splits a partly filled f shell, and may change the gap and this spectrum markedly.", "The onsets share the error of HSE06's gap. We have no test on such magnets, and in our tests on four magnetic dioxides of actinides HSE06 missed the measured gap by 0.3 eV on average.", "The remaining notes are on the crystal's structure and ground state.", "A partly filled 5f shell has several states in r²SCAN, and a calculation can end in one that is up to 0.1 eV per atom above the lowest, with another gap and another ranking of the magnetic orders. An order of the 5f electrons can distort a crystal far more here than it really does: in our tests it strained a cubic one by 3.5%.", "r²SCAN puts the filled 5f levels of plutonium too high and the empty ones too low, so the real gap may be much wider than r²SCAN's, as it was by 1.5 to 2 eV in our tests of three dioxides.", "With spin–orbit coupling a gap in r²SCAN is usually too narrow, so it needn't be nearer the real one than the gap without.", "r²SCAN can choose the wrong magnetic order, or give one to a crystal that really has none."], "caution": "Some of these results are doubtful; see the notes after them.", "structure": {"cell": {"a": 13.041, "b": 7.817, "c": 7.619, "beta": 123.36}, "sites": [["Rb", "2a", 0, 0, 0], ["Rb", "2a", 0.2947, 0, 0.842], ["Pu", "2a", 0.644, 0, 0.9233], ["Pu", "4b", 0.3939, 0.25, 0.4231], ["Zr", "2a", 0.6441, 0, 0.4235], ["O", "2a", 0.3254, 0, 0.3484], ["O", "2a", 0.5783, 0, 0.1101], ["O", "2a", 0.7098, 0, 0.7366], ["O", "2a", 0.9622, 0, 0.4987], ["O", "4b", 0.0142, 0.3084, 0.3571], ["O", "4b", 0.0163, 0.3124, 0.7467], ["O", "4b", 0.271, 0.3118, 0.0998], ["O", "4b", 0.2735, 0.3081, 0.4892]], "relaxed_in": "r²SCAN", "starting_structure": "a calculated one from the Alexandria database"}, "values": {"refractive_index_at_long_wavelengths": 2.21, "electronic_permittivity": 4.87, "refractive_index_at_589_nm": 2.57, "refractive_index_at_589_nm_by_polarisation": {"at 7° from a": 2.35, "nearly perpendicular to the ab plane": 2.6, "along b": 2.74}, "birefringence_at_long_wavelengths": 0.17, "birefringence_at_589_nm": 0.386, "abbe_number": null, "onset_of_direct_absorption_at_1_per_μm_eV": 2.15, "onset_above_band_gap_eV": 0.17, "onset_of_direct_absorption_at_10_per_μm_eV": 2.33, "direct_absorption_at_589_nm_per_μm": 0, "efficiency_of_an_ideal_solar_cell_0.5_μm_thick_by_direct_absorption_percent": 17.8}, "ground_state": {"method": "r²SCAN", "program": "dft", "energy_above_hull_meV_per_atom": 124, "magnetic_order": "ferromagnetic", "kind_of_order_is_decided_in_this_method": false}, "notes_on_the_results": {"notes": ["Every transition is moved up by 1.59 eV, which makes the least direct gap 2.11 eV, as in HSE06. The band gap in HSE06 is 1.98 eV, and without phonons nothing is absorbed between the two.", "The transition across r²SCAN's least direct gap, at Γ, is forbidden or nearly so: its Kane energy 2|p|²/m is under 0.01 eV. No transition at that point up to 3.0 eV higher has a mean Kane energy of 1 eV.", "Some polarisation reaches 1 per μm at 2.13 eV, and at 2.24 eV all of them do, a spread of 0.11 eV. The first polarisation lies nearly perpendicular to the ab plane and the last along b, 90° apart.", "Up to 9 eV, the mean ε₂, smoothed by 0.1 eV, has peaks of 2.6 at 2.8 eV, 3.1 at 3.6 eV and 4.5 at 7.3 eV.", "The mean index doesn't rise from 656 nm to 486, where it is 2.42 and 2.30, so it has no Abbe number.", "Sunlight (AM1.5G) offers 15.0 mA/cm² above the band gap of 1.98 eV, of which a film 500 nm thick on a mirror, with no reflection at its front, absorbs 11.5 by direct transitions. With only the radiative loss of a perfect absorber with that gap, a film's efficiency would be 17.8%. That is as uncertain as the absorption near the edge.", "The shift exceeds the gap that it corrects, so the strength of the absorption near the edge is uncertain. Where that absorption is strong, the index is uncertain too, even at long wavelengths. In a magnet one shift for all transitions is crude, and those within an ion's own shell, which colour many such crystals, are missing. With Pu, spin–orbit coupling could lower the edge by anything from almost nothing to about 1.2 eV, and no value from this spectrum is corrected for that. If p, d or f levels of Pu form a band edge, spin–orbit coupling mixes them, which can brighten a weak or forbidden transition, though not one that parity forbids, and can shrink the spread between polarisations. r²SCAN misplaces the f levels of Pu, so the transitions from or to them are unreliable.", "The remaining notes are on the crystal's structure and ground state.", "The crystal's relaxation began in space group R-3m with 18 atoms in the primitive cell, and didn't keep that symmetry.", "The ground state's moments on plutonium are the spins alone, without the orbital moments that spin–orbit coupling brings. The real moments on plutonium, and their order, may be quite different, or they may vanish.", "The magnetic order is undecided, since an order that lay near or below parallel spins in rougher runs has no final run on this structure."]}, "run_times": {"this_property": ["HSE06 single point with band energies, 2 runs (18 atoms, 3×3×3 k-mesh, bands at 8 k-points, spin-polarised): 13 to 14 min each on 16 vCPUs (Intel Xeon).", "PBEsol+U single point, 2 runs (18 atoms, 2×2×2 k-mesh, spin-polarised): 23 to 25 s each on 4 vCPUs (Intel Xeon).", "PBEsol+U search for the lowest filling of the orbitals (18 atoms, 2×2×2 k-mesh, spin-polarised, light settings): 2.6 min on 4 vCPUs (Intel Xeon).", "r²SCAN single point with independent-particle optics, 2 runs (18 atoms, 5×5×5 k-mesh, spin-polarised): 4.1 min (1 k-point for the optics, 66 empty bands) and 20 min (106 empty bands, k·p interpolation between the k-points) on 16 vCPUs (Intel Xeon).", "Together these used 14 vCPU-hours."]}}